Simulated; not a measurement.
{"formula": "C2H7NO3S", "space_group": "P2_1/c", "property": "spin–orbit splittings at the band edges", "method": {"name": "r²SCAN with spin–orbit coupling", "program": "dft", "known_error": "In our tests on 11 semiconductors with no atom heavier than tellurium, r²SCAN's split-off energies were typically 5% under the measured ones (in Carrier and Wei, arXiv:cond-mat/0403409), while its gaps are usually too narrow, and its spin splittings have had only one test against measurement (Sakano et al., arXiv:1205.3005)."}, "notes": ["The bands, and so the gap, were made self-consistent with spin–orbit coupling, with no atom moved.", "The crystal has an inversion, which with time reversal keeps every level twofold, so no band's spins are split.", "Coordinates of k are in the reciprocal axes of the conventional cell.", "The remaining notes are on the crystal's structure and ground state.", "In a crystal of molecules, the gap in r²SCAN+rVV10 was typically 35 to 45% narrower than by G₀W₀ in our tests."], "values": {"r²SCAN_gap_without_the_coupling_eV": 6.64, "r²SCAN_gap_with_the_coupling_eV": 6.64, "valence_top_at": "near k = (0.25, 0.04, 0.29)", "conduction_bottom_at": "Γ", "valence_spin_splitting_meV": 0, "valence_spin_splitting_coefficient_α_eV_Å": 0, "conduction_spin_splitting_meV": 0, "conduction_spin_splitting_coefficient_α_eV_Å": 0}, "structure": {"cell": {"a": 5.285, "b": 11.626, "c": 7.438, "beta": 93.74}, "sites": [["C", "4e", 0.1628, 0.0541, 0.3103], ["C", "4e", 0.2959, 0.5614, 0.8246], ["H", "4e", 0.0391, 0.5455, 0.2299], ["H", "4e", 0.0372, 0.6417, 0.6425], ["H", "4e", 0.1838, 0.101, 0.4377], ["H", "4e", 0.2399, 0.6083, 0.9426], ["H", "4e", 0.3071, 0.7162, 0.6912], ["H", "4e", 0.3042, 0.6017, 0.5526], ["H", "4e", 0.5015, 0.5516, 0.8342], ["O", "4e", 0.1504, 0.2477, 0.6441], ["O", "4e", 0.2697, 0.0827, 0.9762], ["O", "4e", 0.4365, 0.6596, 0.2903], ["N", "4e", 0.2309, 0.6352, 0.6656], ["S", "4e", 0.2946, 0.1455, 0.1477]], "relaxed_in": "r²SCAN+rVV10", "starting_structure": "a measured one from the Crystallography Open Database"}, "ground_state": {"method": "r²SCAN+rVV10", "program": "dft", "energy_above_hull_meV_per_atom": 105, "magnetic_order": "none"}, "notes_on_the_results": {"notes": ["Without the coupling, neither edge is a threefold level that lies clear of the other bands, so no split-off energy is given.", "The remaining notes are on the crystal's structure and ground state.", "Its volume ends 6% smaller and its cell's c ends 6% shorter than in the measured structure from which it began. The calculation leaves out thermal and zero-point expansion."]}, "run_times": {"this_property": ["r²SCAN single point, 2 runs (56 atoms): 9 s (24 k-points) and 14 s (84 k-points) on 16 vCPUs (AMD EPYC).", "r²SCAN single point with band energies, 2 runs (56 atoms, 24 k-points): 11 s (bands at 15 k-points) and 18 s (bands at 79 k-points) on 16 vCPUs (AMD EPYC).", "r²SCAN+SOC single point with band energies (56 atoms, 24 k-points, with a search for the band edges over many further k-points): 26 s on 16 vCPUs (AMD EPYC).", "Together these used 21 vCPU-minutes."]}}